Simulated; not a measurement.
{"material": "amorphous SiO₂/largely crystalline HfO₂ with an oxide layer of 50% Pr and 50% Ti, at 3.6×10¹⁴ cations/cm²", "family": "thinner and thicker dipole layers between amorphous silica and largely crystalline hafnia", "design": {"dopant": "Pr", "codopant": "Ti", "share": 50, "cations": 4}, "added_cations_1e14_per_cm2": {"Pr": 1.81, "Ti": 1.81}, "method": "Learned potentials made this structure. NEP89 quenched the two films, and PET-MAD relaxed them, and then, with every mass set to 25 u, melted the middle of the stack at 5000 K, held it at 3200 K for 4.5 ps, cooled it to 1400 K in 9 ps and then to 100 K, and relaxed it. r²SCAN in our DFT code at 500 eV (PAW, Γ point, dipole correction) then relaxed it for up to 12 steps, towards 0.12 eV/Å. Atoms tagged 0 stayed where the potentials put them, and those tagged 2 moved as one body. The undoped stacks' and crystalline oxides' values were calculated beforehand in our DFT code, with the same PAW files. A threshold shift is the vacuum step of a blank, which is the same stack with a layer of HfO₂, less this stack's. The learned potential is poor for open 4f shells, so it melted La in place of Pr, and only the DFT relaxation tells the two apart. There Pr is trivalent, with its 4f electrons held in the core, so their levels are left out of the gap. The blank's layer has as many cations as this one. What HSE06 adds to the blank is taken from a blank with eight. No cell was tested for whether bonds still join the silica to the hafnia.", "check_against_measurements": "At this dose the method failed its check. With La, Al and Y, mean shifts from the blank were 0.165 V off, where predicting no shift gives 0.166, though the three came out in the measured order. From the stack with no layer, which wasn't the check's zero, they were 0.05 V off. The measured values were interpolated or scaled from other doses, and the other elements and quantities are unchecked at this one. No measured shift was compared for Pr. Measured with Ti alone, in other stacks: about +0.25 V for 1 nm of its oxide (Maeng et al., Applied Physics Letters 96, 082905, 2010).", "limits": "There is no silicon channel, gate metal or fixed charge, and the layer was put at the interface by hand. The potentials have no explicit long-range electrostatics. PET-MAD's energies favour large dipoles more than r²SCAN's do, so it probably exaggerates differences between layers. The slab's free faces can set its gap. The melt's height is fixed by an assumed volume for each oxide, which the added thickness mostly repeats.", "note": "This is one small glass. Its step scatters from glass to glass by 0.6 to 1.2 V, depending on the layer, so only the mean of many is a prediction. A state's shares are as our DFT code divides it among the atoms, and another division would give other shares.", "caution": "Some of these results are doubtful; see the notes after them.", "zero_of_the_shifts": "The blank only adds HfO₂ to HfO₂, which should shift nothing, yet its vacuum step lies 0.21 ± 0.05 V from that of the stack with no layer, for an unknown cause. So the zero of these shifts is unsure by about that much, and those from the blank were mostly more negative than the measured ones.", "threshold_shift_of_all_cells_V": {"mean": -0.266, "standard_error": 0.067, "cells": 128, "mean_from_the_stack_with_no_layer": -0.053}, "r2SCAN": {"vacuum_step_hafnia_less_silica_eV": -1.011, "slab_gap_eV": 3.683, "highest_filled_state_shares": {"O": 0.95, "Si": 0.0, "Hf": 0.05, "Pr": 0.0, "Ti": 0.0}, "lowest_empty_state_shares": {"O": 0.2, "Si": 0.0, "Hf": 0.03, "Pr": 0.0, "Ti": 0.76}, "threshold_shift_V": -0.781, "largest_force_left_eV_per_angstrom": 0.078, "dopants": {"Pr": {"effective_coordination_number": 4.73, "oxygen_bond_angstrom": 2.381, "share_of_its_oxygens_on_Si": 0.64, "share_of_its_oxygens_on_Hf": 0.45}, "Ti": {"effective_coordination_number": 4.14, "oxygen_bond_angstrom": 1.849, "share_of_its_oxygens_on_Si": 0.25, "share_of_its_oxygens_on_Hf": 0.62}}, "Si_O_Si_bridges": 43, "oxygens_on_one_Si": 10, "O_O_bonds": 0}, "structure_from_the_learned_potentials": {"cell_angstrom": [10.5, 10.5, 28.0], "elements": "O Si O O O O O O O O O O O Si Si Si O O Si Si O O O O Si Si O Si Si O Si O Si O O O O Si O Si Si O O O Si O O O O O Si O O O O O O O Si O Si O Si O O Si Si Si Si O O O O Hf O O O Hf O O O Hf O O Hf O O Hf Hf O O Hf O O O O Hf O O O O Hf Hf O Hf O Hf Hf O Hf O O O Hf O O Hf O O Hf O O O Hf Hf O Hf O O O O Hf Hf O O Hf O O O O O Hf O O O Pr O Pr O O Ti Ti O O O", "tags": "10011000111011110011001000001110011011000111110101101001111000011100110012112122211122112221111112212122222121121222112122112111221221122111222111111111111", "positions_angstrom": [[7.043, 9.155, 11.968], [8.002, 7.991, 6.218], [7.133, 3.147, 7.589], [7.934, 6.539, 9.639], [0.504, 4.419, 9.621], [8.863, 3.274, 5.681], [6.727, 7.056, 5.831], [1.797, 2.548, 8.668], [0.377, 4.144, 12.794], [7.229, 5.609, 13.022], [4.697, 4.62, 12.894], [3.029, 1.208, 6.754], [8.232, 0.791, 11.385], [5.578, 9.777, 12.323], [10.177, 2.867, 12.073], [3.705, 5.706, 13.671], [7.755, 9.486, 5.556], [6.931, 1.698, 5.332], [6.198, 4.755, 12.204], [2.306, 7.56, 11.539], [6.109, 5.636, 7.964], [7.339, 0.576, 7.692], [8.816, 3.355, 11.309], [2.779, 5.827, 8.569], [5.842, 5.8, 6.377], [6.678, 1.872, 8.459], [9.803, 2.257, 8.136], [6.895, 0.259, 6.133], [4.426, 8.928, 9.71], [4.514, 6.394, 14.856], [1.454, 3.672, 13.982], [10.271, 7.116, 8.349], [10.006, 3.238, 6.818], [7.702, 1.89, 18.973], [6.492, 3.09, 12.237], [5.298, 10.439, 6.136], [5.955, 5.24, 10.65], [7.61, 2.282, 11.328], [10.113, 4.796, 7.264], [2.876, 5.554, 6.97], [8.895, 7.682, 9.007], [6.764, 2.217, 9.978], [9.755, 1.89, 13.283], [4.918, 10.046, 10.821], [8.495, 9.665, 11.501], [1.434, 8.581, 12.416], [8.03, 8.326, 7.802], [2.924, 4.182, 10.681], [1.516, 6.285, 6.385], [3.277, 6.738, 12.52], [0.287, 8.854, 13.532], [4.183, 9.732, 8.301], [5.386, 0.738, 13.055], [0.881, 2.665, 6.169], [4.234, 6.1, 6.246], [9.033, 8.875, 10.156], [1.424, 6.461, 10.76], [3.069, 8.369, 10.36], [1.953, 5.192, 9.896], [3.01, 3.944, 6.776], [10.464, 6.344, 6.925], [6.355, 4.455, 5.561], [4.367, 0.51, 7.339], [2.277, 2.466, 13.317], [0.43, 2.097, 10.819], [6.333, 6.288, 9.45], [2.219, 2.569, 7.088], [7.271, 3.165, 5.976], [0.374, 2.819, 9.352], [5.482, 7.691, 9.547], [9.401, 7.14, 5.919], [5.075, 1.674, 8.242], [7.382, 9.829, 18.529], [9.337, 9.982, 22.24], [4.573, 2.656, 15.252], [0.549, 7.205, 19.08], [5.837, 8.518, 20.847], [9.514, 5.954, 18.532], [2.337, 0.741, 20.66], [2.338, 3.266, 20.849], [7.588, 0.775, 22.616], [5.693, 6.049, 18.397], [3.801, 5.109, 17.534], [0.833, 10.064, 17.944], [7.586, 7.4, 21.137], [4.085, 6.026, 22.608], [4.92, 8.689, 13.274], [0.436, 8.682, 16.368], [2.338, 9.983, 22.242], [4.088, 8.834, 22.668], [9.335, 0.735, 20.657], [5.746, 0.512, 18.579], [7.321, 7.954, 15.207], [7.517, 0.992, 14.783], [0.745, 9.84, 14.747], [7.494, 5.507, 17.043], [7.576, 3.387, 17.364], [4.087, 0.776, 22.612], [2.337, 8.516, 20.849], [5.729, 7.704, 17.184], [5.838, 5.992, 20.655], [2.37, 6.463, 18.291], [4.087, 2.151, 21.141], [9.337, 3.261, 20.852], [5.837, 4.735, 22.237], [7.584, 3.585, 22.667], [4.086, 7.402, 21.138], [0.544, 3.151, 17.351], [7.586, 8.834, 22.664], [5.351, 8.16, 15.161], [0.53, 3.362, 15.305], [0.588, 3.582, 22.667], [8.123, 3.518, 15.328], [5.838, 9.984, 22.24], [9.339, 8.513, 20.849], [0.584, 6.024, 22.617], [9.271, 0.491, 18.432], [9.283, 3.989, 18.221], [9.34, 5.985, 20.656], [2.406, 0.647, 18.567], [2.331, 5.99, 20.658], [4.088, 3.585, 22.666], [0.98, 4.996, 17.88], [7.727, 8.221, 17.23], [0.587, 7.396, 21.142], [2.43, 4.927, 14.293], [4.27, 3.16, 17.199], [9.52, 7.147, 16.888], [0.588, 8.832, 22.668], [7.586, 6.026, 22.608], [7.674, 7.056, 19.002], [2.337, 4.734, 22.24], [7.586, 2.148, 21.142], [4.1, 7.132, 19.107], [5.888, 4.017, 18.238], [0.588, 2.148, 21.141], [5.837, 3.268, 20.846], [4.026, 10.054, 18.374], [2.388, 2.234, 17.21], [0.497, 1.88, 19.008], [5.84, 0.742, 20.66], [9.337, 4.733, 22.24], [0.585, 0.773, 22.612], [9.399, 1.811, 16.849], [5.076, 10.133, 15.676], [3.827, 2.478, 11.765], [10.383, 7.551, 14.432], [8.609, 5.95, 14.758], [4.167, 2.031, 19.002], [9.532, 9.427, 12.692], [5.634, 1.166, 14.984], [8.972, 1.962, 14.948], [2.086, 7.677, 16.804], [9.13, 9.658, 16.862], [6.042, 1.785, 17.0]]}, "structure_after_r2SCAN": {"cell_angstrom": [10.5, 10.5, 28.0], "elements": "O Si O O O O O O O O O O O Si Si Si O O Si Si O O O O Si Si O Si Si O Si O Si O O O O Si O Si Si O O O Si O O O O O Si O O O O O O O Si O Si O Si O O Si Si Si Si O O O O Hf O O O Hf O O O Hf O O Hf O O Hf Hf O O Hf O O O O Hf O O O O Hf Hf O Hf O Hf Hf O Hf O O O Hf O O Hf O O Hf O O O Hf Hf O Hf O O O O Hf Hf O O Hf O O O O O Hf O O O Pr O Pr O O Ti Ti O O O", "tags": "10011000111011110011001000001110011011000111110101101001111000011100110012112122211122112221111112212122222121121222112122112111221221122111222111111111111", "positions_angstrom": [[7.143, 9.081, 11.893], [8.002, 7.991, 6.218], [7.133, 3.147, 7.589], [7.963, 6.528, 9.64], [0.515, 4.4, 9.639], [8.863, 3.274, 5.681], [6.727, 7.056, 5.831], [1.797, 2.548, 8.668], [0.481, 4.073, 12.766], [7.333, 5.563, 13.002], [4.777, 4.599, 12.839], [3.029, 1.208, 6.754], [8.302, 0.757, 11.398], [5.691, 9.709, 12.263], [10.289, 2.787, 12.045], [3.808, 5.702, 13.608], [7.755, 9.486, 5.556], [6.931, 1.698, 5.332], [6.288, 4.741, 12.182], [2.382, 7.522, 11.476], [6.109, 5.636, 7.964], [7.339, 0.576, 7.692], [8.88, 3.305, 11.393], [2.779, 5.827, 8.569], [5.842, 5.8, 6.377], [6.678, 1.872, 8.459], [9.803, 2.257, 8.136], [6.895, 0.259, 6.133], [4.471, 8.899, 9.674], [4.66, 6.352, 14.782], [1.627, 3.614, 13.894], [10.271, 7.116, 8.349], [10.006, 3.238, 6.818], [8.049, 1.714, 18.831], [6.536, 3.065, 12.208], [5.298, 10.439, 6.136], [6.016, 5.213, 10.632], [7.672, 2.238, 11.337], [10.113, 4.796, 7.264], [2.876, 5.554, 6.97], [8.895, 7.682, 9.007], [6.832, 2.176, 9.98], [10.044, 1.72, 13.216], [4.976, 9.994, 10.795], [8.592, 9.635, 11.483], [1.543, 8.617, 12.287], [8.03, 8.326, 7.802], [2.982, 4.124, 10.632], [1.516, 6.285, 6.385], [3.376, 6.744, 12.471], [0.429, 8.809, 13.441], [4.183, 9.732, 8.301], [5.585, 0.682, 12.97], [0.881, 2.665, 6.169], [4.234, 6.1, 6.246], [9.109, 8.878, 10.122], [1.469, 6.399, 10.783], [3.115, 8.302, 10.268], [1.991, 5.14, 9.896], [3.01, 3.944, 6.776], [10.464, 6.344, 6.925], [6.355, 4.455, 5.561], [4.367, 0.51, 7.339], [2.471, 2.43, 13.242], [0.447, 2.03, 10.754], [6.368, 6.273, 9.442], [2.219, 2.569, 7.088], [7.271, 3.165, 5.976], [0.378, 2.81, 9.334], [5.54, 7.682, 9.518], [9.401, 7.14, 5.919], [5.075, 1.674, 8.242], [7.712, 9.657, 18.377], [9.706, 9.781, 22.09], [4.884, 2.541, 15.139], [0.913, 7.049, 18.92], [6.206, 8.318, 20.696], [9.897, 5.783, 18.392], [2.706, 0.541, 20.51], [2.707, 3.066, 20.698], [7.957, 0.575, 22.466], [6.042, 5.878, 18.263], [4.156, 4.95, 17.383], [1.186, 9.893, 17.802], [7.955, 7.199, 20.986], [4.454, 5.826, 22.458], [5.059, 8.63, 13.236], [0.761, 8.511, 16.236], [2.706, 9.783, 22.091], [4.457, 8.634, 22.518], [9.704, 0.535, 20.507], [6.091, 0.344, 18.422], [7.617, 7.794, 15.068], [7.793, 0.807, 14.648], [0.959, 9.753, 14.655], [7.821, 5.329, 16.856], [7.912, 3.225, 17.228], [4.456, 0.575, 22.461], [2.706, 8.316, 20.699], [6.069, 7.54, 17.06], [6.207, 5.792, 20.505], [2.731, 6.305, 18.121], [4.456, 1.95, 20.991], [9.706, 3.061, 20.702], [6.206, 4.535, 22.087], [7.953, 3.385, 22.516], [4.455, 7.202, 20.988], [0.879, 2.984, 17.24], [7.955, 8.633, 22.513], [5.64, 8.038, 15.072], [0.757, 3.257, 15.228], [0.957, 3.382, 22.516], [8.416, 3.331, 15.184], [6.207, 9.784, 22.09], [9.708, 8.312, 20.698], [0.953, 5.823, 22.466], [9.616, 0.31, 18.304], [9.62, 3.83, 18.08], [9.71, 5.785, 20.505], [2.755, 0.48, 18.415], [2.7, 5.79, 20.508], [4.457, 3.385, 22.516], [1.336, 4.821, 17.77], [8.067, 8.042, 17.085], [0.956, 7.196, 20.992], [2.533, 4.915, 14.217], [4.608, 3.013, 17.082], [9.857, 6.96, 16.734], [0.957, 8.632, 22.518], [7.956, 5.826, 22.458], [8.04, 6.87, 18.845], [2.706, 4.534, 22.089], [7.955, 1.948, 20.992], [4.452, 6.954, 18.957], [6.24, 3.859, 18.126], [0.956, 1.947, 20.99], [6.206, 3.068, 20.696], [4.371, 9.892, 18.235], [2.728, 2.088, 17.08], [0.848, 1.697, 18.872], [6.209, 0.542, 20.509], [9.706, 4.533, 22.09], [0.954, 0.573, 22.462], [9.72, 1.637, 16.735], [5.414, 10.003, 15.614], [4.043, 2.468, 11.725], [10.605, 7.454, 14.289], [8.879, 5.785, 14.635], [4.524, 1.854, 18.859], [9.629, 9.382, 12.67], [5.933, 1.042, 14.89], [9.257, 1.762, 14.858], [2.433, 7.514, 16.632], [9.477, 9.475, 16.748], [6.388, 1.651, 16.858]]}, "notes_on_the_results": {"known_limit": "Where our DFT code holds a lanthanide's 4f shell in the core, it uses pslibrary's PAW files with an added f projector. That projector was set by agreement with VASP, so a repeat in VASP isn't wholly independent. "}, "run_times": ["melt and quench of 2 cells with the learned potential PET-MAD, 64 runs (155 atoms): 2,982 to 7,378 s each on 4 vCPUs (AMD EPYC, Intel Xeon).", "r²SCAN relaxation in our DFT code, 128 runs (155 atoms): 131 to 1,157 s each on 16 vCPUs (AMD EPYC, Intel Xeon).", "HSE06 single point in our DFT code, 4 runs (155 atoms): 582 to 663 s each on 16 vCPUs (AMD EPYC)."]}